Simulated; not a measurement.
{"formula": "ZnSe", "space_group": "P6_3mc", "property": "piezoelectric response", "method": {"name": "r²SCAN, from the Berry phases and stresses of strained cells, the Born charges and the vibrations at Γ, at 0 K", "program": "dft", "known_error": "In our tests of r²SCAN on three crystals like wurtzite, d₃₃ was 2 to 20% from the measured one, and a soft crystal's coefficients, or those whose electrons' and atoms' parts largely cancel, can be much further off."}, "notes": ["The coefficients are the independent ones of one domain, in Voigt's notation, with x along a and y in the plane of a and b. e is for a held strain, and d for a free crystal. Both change sign in the inverted crystal.", "The remaining notes are on the crystal's structure and ground state.", "A crystal with this formula and space group has been made, but this one began from another, predicted structure, and needn't have the same arrangement of atoms.", "The gap in r²SCAN is typically 20 to 30% too narrow, by our tests."], "caution": "Some of these results are doubtful; see the notes after them.", "values": {"largest_longitudinal_e_C_per_m2": 0.02, "largest_longitudinal_d_pC_per_N": 0.3, "largest_shear_d_pC_per_N": 0.6, "size_of_hydrostatic_d_pC_per_N": 0.2, "largest_longitudinal_g_mV_m_per_N": 3.4, "largest_thickness_coupling_k2_percent": 0.0, "largest_shear_thickness_coupling_k2_percent": 0.0, "largest_clamped_film_e31f_C_per_m2": 0.03, "largest_harvesting_figure_GPa": 0.01, "e_C_per_m2": {"e15": -0.02, "e31": -0.02, "e33": 0.01}, "d_pC_per_N": {"d15": -0.6, "d31": -0.2, "d33": 0.2}, "elastic_constants_GPa": {"C11": 108, "C12": 49.5, "C13": 37.5, "C33": 123, "C44": 25.7}}, "structure": {"cell": {"a": 4.005, "c": 19.65}, "sites": [["Zn", "2a", 0, 0, 0], ["Zn", "2b", "1/3", "2/3", 0.1669], ["Zn", "2b", "1/3", "2/3", 0.8333], ["Se", "2a", 0, 0, 0.1251], ["Se", "2b", "1/3", "2/3", 0.2917], ["Se", "2b", "1/3", "2/3", 0.9581]], "relaxed_in": "r²SCAN", "starting_structure": "a calculated one from the Alexandria database"}, "ground_state": {"method": "r²SCAN", "program": "dft", "energy_above_hull_meV_per_atom": 0, "magnetic_order": "none"}, "notes_on_the_results": {"notes": ["The longitudinal e is largest in size along any direction 59° from c, at −0.02 C/m². Of that, +0.34 comes from the electrons with the atoms held, and −0.36 from the atoms' shifts, to which the vibration at 205 cm⁻¹ (54% Zn and 46% Se, by kinetic energy) gives −0.30.", "A plate's most nearly longitudinal thickness vibration has a coupling k² of under 0.1%, however the plate is cut. A shear thickness vibration's k² is under 0.1% in any cut.", "In a film that its substrate holds in the plane, the transverse coefficient e₃₁,f, which is the charge on its faces for a stretch in the plane, is up to 0.03 C/m² in size, with the film's normal along c. The harvesting figure e₃₁,f²/ε is under 0.1 GPa.", "In size, the largest longitudinal d is 0.3 pC/N, along any direction 59° from c. The largest voltage coefficient g of a plate with electrodes on its faces, which is d over the free crystal's permittivity, both along its normal, is 3.4 mV m/N, along any direction 59° from c. The largest shear coefficient of any cut is 0.6 pC/N in size, with the field along any direction normal to c, and the shear in a plane that contains the field. The hydrostatic coefficient, which is the polarisation that an equal pressure on all sides gives, is 0.2 pC/N in size. For a field along the polar axis, in whichever sense gives the larger result, the least of the three principal strain coefficients is −0.2 pC/N. That is no further from zero than its error of 0.8 pC/N, so its sign isn't settled.", "No total e here reaches 0.1 C/m², and two programs' values can differ by 0.02 C/m², so e and the figures that follow from it are rough."]}, "run_times": {"this_property": ["r²SCAN DFPT Γ-point phonons, permittivity and Born charges with their ground state (12 atoms, 98 k-points, 200-point k-mesh for the density and further k-points of its own for the field's response): 82 s on 16 vCPUs (AMD EPYC).", "r²SCAN single point with Berry-phase polarisation, 5 runs (12 atoms, 128 k-points): 16 to 27 s each on 4 vCPUs (AMD EPYC), summing to 1.7 min.", "Together these used 29 vCPU-minutes."]}}